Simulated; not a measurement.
{"formula": "CeP", "space_group": "Pm-3m", "property": "magnetic ground state among collinear orders", "method": {"name": "r²SCAN", "program": "dft", "known_error": "On compounds of Ce, Yb and the actinides in our tests, it told rightly whether a magnet has a net moment or is an antiferromagnet in 29 of 41, and gave moments to 30 of 43 that have no magnetic order. Its competing phases and elements may have used any of our builds. Put on one zero, their energies agreed within 0.13 meV per atom in nine of ten, but about one magnetic run in fifty ended in another state."}, "notes": ["The moments are spins alone, and a site's is that within a sphere whose radius is about 0.4 of its atom's shortest bond.", "A real form can lie above another if it is made at high pressure or temperature. DFT can also misrank two forms, as r²SCAN puts rutile above anatase, and hcp Co above bcc.", "r²SCAN leaves the 4f electron of trivalent Ce at the Fermi level, which can make an insulator a metal. A partly filled 4f shell has several states in r²SCAN, and a calculation can end in one that is up to 0.1 eV per atom above the lowest.", "r²SCAN can give a metal moments that are too large, or that the real one lacks, and can choose the wrong order.", "The moment on Ce is the spin alone, without the orbital moment, which opposes the spin and is usually larger."], "caution": "Some of these results are doubtful; see the notes after them.", "structure": {"cell": {"a": 3.547}, "sites": [["Ce", "1a", 0, 0, 0], ["P", "1b", 0.5, 0.5, 0.5]], "relaxed_in": "r²SCAN", "starting_structure": "a calculated one from the Materials Project"}, "values": {"magnetic_order": "antiferromagnetic", "kind_of_order_is_decided_in_this_method": true, "net_moment_μB_per_formula_unit": 0.0, "site_moments_μB": {"Ce": [0.86, -0.86]}, "list_of_orders_from_another_structure_or_filling": [{"order": "the ground state's order (spins opposed in 2/3 of the Ce–Ce pairs at 3.52 Å)", "energy_meV_per_magnetic_atom": -92}, {"order": "spins opposed in 1/3 of the Ce–Ce pairs at 3.52 Å", "energy_meV_per_magnetic_atom": -42}, {"order": "parallel spins", "energy_meV_per_magnetic_atom": 0}, {"order": "spins opposed in all of the Ce–Ce pairs at 3.52 Å (0.7 μB on Ce)", "energy_meV_per_magnetic_atom": 30}]}, "ground_state": {"method": "r²SCAN", "program": "dft", "energy_above_hull_meV_per_atom": 408}, "notes_on_the_results": {"notes": ["By their coarse meshes of k-points, the list's energies can be several meV off.", "The crystal lies 408 meV per atom above another structure of this formula, a measured one (COD 9008613) in space group Fm-3m.", "Spins are opposed in 2/3 of the Ce–Ce pairs at 3.55 Å and in 2/3 at 5.02 Å. The spins form alternating (110) layers, 2.5 Å apart.", "This is the lowest state found from five collinear starts. The list's distances and energies, per Ce, are from rougher runs with fewer k-points, on the structure to which parallel spins first relaxed. With the two compared states relaxed and with the full k-points, this state lies 7.6 meV per Ce below parallel spins. The list leaves out the state without moments, which lies at +75.", "Parallel spins gain 100 meV per Ce by a distortion that changes the crystal's symmetry, to which an opposed order led, and the comparison allows for that. Much of that gain may come from another filling of the f orbitals, and not from the atoms' moves.", "In its magnetic order, a distortion strains the crystal by up to 1.9%, which is averaged out in the structure that is given.", "The list is from before parallel spins gained 100 meV per Ce, so its differences hold much of that gain, and aren't couplings of the spins."]}}